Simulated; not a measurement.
{"formula": "SrCaMn(PO4)2", "space_group": "P-1", "property": "Bader charges", "method": {"name": "r²SCAN+U (U = 1.7 eV on Mn), with Bader's analysis of the density", "program": "our DFT code", "known_error": "In our tests on over 100 crystals, our DFT code's and VASP's mean charges of an element differed by 0.01 e in the median, and by about 0.3 e at most, in perchlorates, where our DFT code's match a calculation with all the electrons."}, "notes": ["A Bader charge is not an oxidation state: in a salt it's usually smaller, and in an alloy it also counts how the atoms share the space.", "Our own script averages the atoms' charges, and gives any maximum of the density on a bond between two like atoms of a non-metal or metalloid to those atoms.", "The remaining notes are on the crystal's structure and ground state.", "In our tests on oxides of divalent Mn or Ni, the gap in r²SCAN with a U was mostly too narrow, by up to 1.8 eV.", "r²SCAN+U can choose the wrong magnetic order, or give one to a crystal that really has none."], "values": {"mean_charges_e": {"Sr": 1.71, "Ca": 1.63, "Mn": 1.58, "P": 3.86, "O": -1.58}, "mean_basin_volumes_Å3": {"Sr": 17.4, "Ca": 11.8, "Mn": 10.5, "P": 2.8, "O": 15.3}}, "structure": {"cell": {"a": 5.67, "b": 6.88, "c": 9.527, "alpha": 108.96, "beta": 101.29, "gamma": 98.74}, "sites": [["Sr", "2i", 0.2342, 0.1936, 0.4392], ["Ca", "2i", 0.4863, 0.5765, 0.8349], ["Mn", "2i", 0.1326, 0.8369, 0.0598], ["P", "2i", 0.1192, 0.5881, 0.2851], ["P", "2i", 0.3356, 0.0344, 0.7984], ["O", "2i", 0.0838, 0.427, 0.1194], ["O", "2i", 0.1096, 0.4545, 0.6574], ["O", "2i", 0.1222, 0.9639, 0.8654], ["O", "2i", 0.1682, 0.8094, 0.2779], ["O", "2i", 0.2358, 0.0049, 0.6312], ["O", "2i", 0.3517, 0.5542, 0.3815], ["O", "2i", 0.4653, 0.096, 0.1857], ["O", "2i", 0.4694, 0.2679, 0.9025]], "relaxed_in": "r²SCAN+U (U = 1.7 eV on Mn)", "starting_structure": "a calculated one from the Materials Project"}, "ground_state": {"method": "r²SCAN+U", "program": "our DFT code", "energy_above_hull_meV_per_atom": 16, "magnetic_order": "antiferromagnetic"}, "run_times": {"this_property": ["Our DFT code, r²SCAN+U single point with Bader charges (52 atoms, 72 k-points, spin-polarised): 2.2 min on 16 vCPUs (AMD EPYC)."]}}